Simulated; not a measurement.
{"formula": "TiIrZn3", "space_group": "P2_1/m", "property": "plasma frequency and Fermi velocity", "method": {"name": "r²SCAN", "program": "The DFT code and BoltzTraP2 26.3.1", "known_error": "In our tests on 28 metals, its plasma frequencies missed the measured ones by 13% in the median and were mostly too high, most of all in the magnets Fe and FeSn, at 1.7 and 2.6 times the measured."}, "notes": ["BoltzTraP2 interpolated the bands from 2820 irreducible k-points. The sums over the Fermi surface are at 300 K, without spin–orbit coupling. The plasma frequency is Drude's, unscreened. All electrons are taken to have one mean free path λ, which isn't calculated. Correlations that make electrons heavier are left out."], "structure": {"cell": {"a": 4.661, "b": 4.952, "c": 6.522, "beta": 96.24}, "sites": [["Ti", "2e", 0.1251, 0.25, 0.3749], ["Ir", "2e", 0.6751, 0.25, 0.5455], ["Zn", "2e", 0.9122, 0.25, 0.9244], ["Zn", "4f", 0.3751, 0.0026, 0.8079]], "relaxed_in": "r²SCAN", "starting_structure": "a calculated one from the Alexandria database"}, "values": {"plasma_frequency_eV": 3.67, "rms_fermi_velocity_1e5_m_per_s": 4.79, "resistivity_times_mean_free_path_1e-16_ohm_m2": 18.7, "lowest_plasma_frequency_eV": 3.52, "highest_plasma_frequency_eV": 3.81, "resistivity_times_mean_free_path_along_best_axis_1e-16_ohm_m2": 16.4, "resistivity_times_mean_free_path_along_worst_axis_1e-16_ohm_m2": 21.1}, "ground_state": {"method": "r²SCAN", "program": "dft", "energy_above_hull_meV_per_atom": 70, "magnetic_order": "none"}, "notes_on_the_results": {"notes": ["The plasma frequency is 3.81 eV along b, 3.69 at 18° from a and 3.52 at 18° from the normal to the ab plane, with a root mean square of 3.67. On their own k-mesh, these sums have 0.34 states per eV and atom at the Fermi level.", "The resistivity times λ is 16.4 × 10⁻¹⁶ Ω m² along b, 19.1 at 11° from a and 21.1 at 11° from the normal to the ab plane, with a harmonic mean of 18.7."]}, "run_times": {"this_property": ["r²SCAN single point with band energies, 8 runs (10 atoms, 280 k-points): from 10 s (bands at 144 k-points) to 28 s (bands at 1,410 k-points) on 16 vCPUs, summing to 2.3 min.", "BoltzTraP2, band interpolation and Boltzmann transport, 4 runs (10 atoms, 6 bands): from 4 s (144 irreducible k-points) to 40 s (2,820 irreducible k-points) on 4 vCPUs (AMD EPYC), summing to 56 s.", "Together these used 41 vCPU-minutes."]}}